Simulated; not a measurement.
{"conductor": "Cu (fcc)", "boundary": "Σ27 (115)[1-10] symmetric tilt boundary", "disorientation_deg": 31.6, "series": ["The resistance of grain boundaries in Cu (fcc): symmetric tilt about [1-10]", "The resistance of the Σ27 (115)[1-10] symmetric tilt boundary in cubic conductors"], "method": "Landauer transmission at zero bias between two semi-infinite perfect crystals, from plane-wave PAW DFT in our DFT code, in r²SCAN, PBEsol and LAK (the meta-GGA of Lebeda, Aschebrock and Kümmel), all on one structure. The junction's potential comes from a slab of 162 atoms, with about 15 Å or more of each crystal, k-points that span 38 Å or more, a Gaussian smearing of 0.1 eV and no search for lower electronic states. The program then solved that slab again with Fermi–Dirac occupations at 300 K, on k-points that it chose for an error of 1% in the resistance (144 inequivalent ones in r²SCAN, where the table of runs counts the first run's). Each crystal's potential comes from a bulk run of its own. The plane waves fade out smoothly around 450 eV in r²SCAN, 360 eV in PBEsol and 570 eV in LAK. The conductance per area, G, is averaged over the electrons' energies at 300 K, with the atoms at rest, and is summed over 922 inequivalent k-points in r²SCAN, which the program refined. With G₁ and G₂ the perfect crystals' ballistic conductances, the specific resistance is 1/G − (1/G₁ + 1/G₂)/2, a formula that takes the arriving electrons' directions to be randomised. 1 fΩ m² is 10⁻¹⁵ Ω m².", "structure_found_by": "The clean boundary is flat, ordered and at 0 K. 4,129 trials on interatomic potentials, ranked by the learned potential PET-MAD, proposed its forms. r²SCAN relaxed the best in a periodic bicrystal, whose boundaries are about 12 Å apart, and this is the lowest that ended soundly, or the simplest that ties with it. It was then set between two perfect crystals at r²SCAN's lattice, which were held at the offset of that bicrystal's grains, and r²SCAN relaxed the 26 Å between them again, in a slab with about 7 Å or more of each.", "tests": "On 15 ordered grain boundaries in 11 conductors, 25 Å of each crystal in the slab changed the resistance by at most 0.5%. Relaxing a region about 10 Å thicker around each of those boundaries changed its resistance by at most 2%. As a second code, SIESTA with TBtrans repeated 200 of our smaller ordered boundaries in PBEsol, on the same structures and by the same formula. Of those, 95 had a guest, and 183 were drawn at random. It gave no result on 2 more. Our DFT code's whole resistance differed from SIESTA's by a median 1.3%, and by at most 20%.", "lab_check": "This method missed its lab check. As a share of what measured polycrystals show for each boundary crossed, which is itself uncertain by up to twofold, the median resistance of clean coincidence boundaries was about 90% in Al, 20% in Cu and 20% in Ni. Against less certain measurements it was about 50% in Au and 80% in Mo. Aluminium's coherent twin resisted 9 times as much as in its one measurement, in each of two programs. Earlier studies by this method missed too, as real boundaries in bulk metals resisted more than the calculated ones.", "doubts": ["Some of these results are doubtful; see the notes after them."], "results": {"r²SCAN": {"specific_resistance_fOhm_m2": 0.122, "conductance_per_fOhm_m2": 0.9935, "perfect_crystal's_ballistic_conductance_per_fOhm_m2": 1.13, "percent_of_channels_reflected": 12.1, "program's_estimate_of_the_k_sum's_error_in_the_conductance_percent": 0.2}, "PBEsol": {"specific_resistance_fOhm_m2": 0.122, "conductance_per_fOhm_m2": 0.9956, "perfect_crystal's_ballistic_conductance_per_fOhm_m2": 1.13, "percent_of_channels_reflected": 12.1, "program's_estimate_of_the_k_sum's_error_in_the_conductance_percent": 0.2}, "LAK": {"specific_resistance_fOhm_m2": 0.124, "conductance_per_fOhm_m2": 0.9885, "perfect_crystal's_ballistic_conductance_per_fOhm_m2": 1.13, "percent_of_channels_reflected": 12.3, "program's_estimate_of_the_k_sum's_error_in_the_conductance_percent": 0.2}}, "range_across_methods_as_percent_of_their_mean": 2.2, "resistivity_that_one_such_boundary_across_a_line_every_10_nm_would_add_uOhm_cm": {"r²SCAN": 1.22, "PBEsol": 1.22, "LAK": 1.24}, "the_boundary": {"about": "In r²SCAN, for the clean boundary in the periodic bicrystal. A bond joins atoms within 3.05 Å. An atom is disturbed if its neighbours lie, as a root mean square, over a tenth of the shortest bond from their places in either grain. The grains are distorted even in their middles, so the bicrystal's two boundaries interact. ", "lattice_constants_A": [3.576, 3.576, 3.576], "energy_J_m2": 0.767, "excess_volume_A3_per_A2": 0.1, "repeat's_area_A2": 33.2, "the_boundary's_plane_is": "a glide plane", "disturbed_atoms_per_nm2": 72.3, "net_bonds_missing_per_nm2": 6.0, "shortest_distances_A": {"bicrystal": {"Cu–Cu": 2.41}, "bulk": {"Cu–Cu": 2.53}}}, "its_electrons": {"method": "r²SCAN", "percent_reflected_at_0.15_eV_below_the_Fermi_level_at_it_and_0.15_eV_above": [11, 12, 13], "least_and_most_Bader_charge_e": {"between_the_crystals": {"Cu": [-0.04, 0.05]}, "in_the_lower_crystal": {"Cu": 0.0}}}, "structure": {"repeat_in_the_plane_A": [[2.5284, 0.0, 0.0], [0.0, 13.1378, 0.0]], "lower_crystal": {"fills_the_heights_below_A": -0.296, "vectors_A": [[-2.5284, 0.0, 0.0], [1.2642, -6.5689, 0.0], [0.0, 2.4329, 0.6881]], "atoms_A": [["Cu", 1.264, 9.853, 6.242]]}, "atoms_between_A": [["Cu", 1.264, 1.093, 0.033], ["Cu", 0.0, 7.669, 0.037], ["Cu", 1.264, 3.526, 0.716], ["Cu", 0.0, 10.106, 0.734], ["Cu", 1.264, 5.965, 1.397], ["Cu", 0.0, 12.54, 1.414], ["Cu", 1.264, 8.407, 2.092], ["Cu", 0.0, 1.828, 2.085], ["Cu", 1.264, 10.852, 2.794], ["Cu", 0.0, 4.254, 2.755], ["Cu", 1.264, 0.145, 3.473], ["Cu", 0.0, 6.691, 3.434], ["Cu", 1.264, 2.557, 4.143], ["Cu", 0.0, 9.152, 4.142], ["Cu", 1.264, 4.972, 4.794], ["Cu", 0.0, 11.611, 4.858], ["Cu", 1.264, 7.427, 5.453], ["Cu", 0.0, 0.875, 5.549], ["Cu", 1.264, 9.922, 6.179], ["Cu", 0.0, 3.274, 6.212], ["Cu", 0.0, 5.71, 6.809], ["Cu", 1.264, 12.345, 6.962], ["Cu", 0.0, 8.202, 7.439], ["Cu", 1.264, 1.579, 7.641], ["Cu", 1.264, 4.03, 8.25], ["Cu", 0.0, 10.633, 8.253], ["Cu", 1.264, 6.529, 8.771], ["Cu", 1.264, 8.853, 9.475], ["Cu", 0.0, 13.028, 9.133], ["Cu", 0.0, 2.337, 9.669], ["Cu", 0.0, 4.989, 10.189], ["Cu", 1.264, 11.197, 10.364], ["Cu", 1.264, 7.016, 11.21], ["Cu", 1.264, 0.743, 11.25], ["Cu", 0.0, 9.2, 11.536], ["Cu", 1.264, 3.363, 11.521], ["Cu", 0.0, 11.905, 12.342], ["Cu", 0.0, 5.336, 12.624], ["Cu", 1.264, 9.932, 13.445], ["Cu", 0.0, 2.631, 13.43], ["Cu", 1.264, 7.312, 13.716], ["Cu", 1.264, 0.447, 13.756], ["Cu", 1.264, 4.628, 14.603], ["Cu", 0.0, 11.558, 14.778], ["Cu", 0.0, 8.906, 15.298], ["Cu", 0.0, 6.459, 15.833], ["Cu", 1.264, 2.284, 15.491], ["Cu", 1.264, 13.098, 16.196], ["Cu", 0.0, 4.064, 16.714], ["Cu", 1.264, 10.599, 16.716], ["Cu", 1.264, 8.148, 17.325], ["Cu", 0.0, 1.634, 17.528], ["Cu", 1.264, 5.776, 18.004], ["Cu", 0.0, 12.279, 18.157], ["Cu", 1.264, 3.354, 18.788], ["Cu", 0.0, 9.843, 18.755], ["Cu", 1.264, 0.858, 19.513], ["Cu", 0.0, 7.444, 19.418], ["Cu", 1.264, 11.541, 20.173], ["Cu", 0.0, 5.042, 20.108], ["Cu", 1.264, 9.126, 20.823], ["Cu", 0.0, 2.583, 20.825], ["Cu", 1.264, 6.713, 21.494], ["Cu", 0.0, 0.122, 21.533], ["Cu", 1.264, 4.283, 22.172], ["Cu", 0.0, 10.823, 22.211], ["Cu", 1.264, 1.838, 22.875], ["Cu", 0.0, 8.397, 22.882], ["Cu", 1.264, 12.534, 23.569], ["Cu", 0.0, 5.971, 23.552], ["Cu", 1.264, 10.094, 24.251], ["Cu", 0.0, 3.537, 24.232], ["Cu", 1.264, 7.662, 24.934], ["Cu", 0.0, 1.1, 24.929]], "upper_crystal": {"fills_the_heights_above_A": 25.262, "vectors_A": [[2.5284, 0.0, 0.0], [-1.2642, 6.5689, 0.0], [0.0, -2.4329, 0.6881]], "atoms_A": [["Cu", 1.264, 3.284, 18.725]]}}, "notes_on_the_results": {"doubts": ["The bicrystal in which it was searched was distorted even in its grains' middles, so thicker grains may have another form.", "An atom moved by 0.4 Å in the last relaxation, so this form differs from the bicrystal's."]}, "run_times": ["r²SCAN relaxation between two leads, in our DFT code (114 atoms): 21 s on one H200.", "r²SCAN transmission in our DFT code (162 atoms): 318 s on one H200.", "PBEsol transmission in our DFT code (162 atoms): 259 s on one H200.", "LAK transmission in our DFT code (162 atoms): 411 s on one H200."]}